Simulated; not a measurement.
{"formula": "Ti3GeC2", "space_group": "P6_3/mmc", "property": "core-level shift in X-ray photoemission", "of": {"line": "Ti 2p", "reference": "titanium, in space group 194"}, "method": {"name": "r²SCAN without spin–orbit coupling, with a core electron lifted to the Fermi level on one atom in a supercell of 108 atoms, and the valence electrons relaxed (ΔSCF). Our own script subtracts the reference crystal's result", "program": "VASP 6.6.1", "known_error": "In our tests on 43 lines of metals it missed the measured shifts by 0.3 eV on average, and Pd's and Pt's in intermetallics were about 0.6 too high."}, "notes": ["The sites of Ti are numbered as the structure lists them, and a value without a site is the mean over its atoms.", "A positive shift is a higher binding energy than the reference's. The initial-state part is from the level's depth in the ground state, and the screening part is positive where the hole is screened less well than in the reference. Satellites, vibrations and surfaces are left out.", "The level's depth is from the crystal's own cell, and the screening part from two runs of the supercell with the same settings, with the hole and without. There the hole's atom is a species of its own, and the others may have softer PAW files.", "The reference was calculated at its measured structure."], "structure": {"cell": {"a": 3.09, "c": 17.803}, "sites": [["Ti", "2a", 0, 0, 0], ["Ti", "4f", "1/3", "2/3", 0.1328], ["Ge", "2b", 0, 0, 0.25], ["C", "4f", "1/3", "2/3", 0.572]], "relaxed_in": "r²SCAN", "starting_structure": "a calculated one from the Materials Project"}, "values": {"binding_energy_from_the_fermi_level_eV": 454.22, "binding_energy_shift_eV": 0.42, "initial_state_part_eV": 0.12, "screening_part_eV": 0.29, "binding_energy_from_the_fermi_level_by_site_eV": {"Ti1": 454.34, "Ti2": 454.15}, "binding_energy_shift_by_site_eV": {"Ti1": 0.54, "Ti2": 0.35}, "initial_state_part_by_site_eV": {"Ti1": 0.12, "Ti2": 0.12}, "screening_part_by_site_eV": {"Ti1": 0.42, "Ti2": 0.23}, "counted_from": "the Fermi level", "reference_counted_from": "the Fermi level"}, "ground_state": {"method": "r²SCAN", "program": "our DFT code", "energy_above_hull_meV_per_atom": 0, "magnetic_order": "none"}, "run_times": {"this_property": ["VASP, r²SCAN ground state with its core levels, 2 runs: 37 s (2 atoms, 6,776 k-points) and 1.7 min (12 atoms, 768 k-points) on 16 vCPUs.", "VASP, r²SCAN ΔSCF core-level binding energy from a ground state and a core-hole run, 3 runs: from 8.3 min (36 atoms, 4×4×4 k-mesh) to 42 min (108 atoms, 32 k-points) on 16 vCPUs (AMD EPYC), summing to 77 min.", "Together these used 21 vCPU-hours.", "Its runs, timed or not, include those on its reference."]}}